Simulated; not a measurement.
{"formula": "La2BiTe", "space_group": "R-3m", "property": "electric field gradients and quadrupole couplings", "method": {"name": "r²SCAN+rVV10", "program": "dft", "known_error": "In our tests on 74 crystals, 83 quadrupole couplings of various elements lay typically 10% from the measured ones, and within 25% four times in five, though small ones can be far off."}, "notes": ["The gradients are for atoms at rest. Vzz is the tensor's principal value of largest size. A coupling is the size of eQVzz/h, for the isotope's tabulated quadrupole moment Q (Stone, IAEA, INDC(NDS)-0833, 2021, and for Bi arXiv:2503.19488). The gradients are calculated with harder PAW data than usual, which can change the gradients at elements other than Bi by about a tenth.", "Spin–orbit coupling is left out, which can move the gradients at and beside Bi and Te. In our tests it moved some heavy elements' by next to nothing, and Bi's in Bi₂Se₃ by over half."], "caution": "Some of these results are doubtful; see the notes after them.", "values": {"sites": {"La": {"Vzz_1e21_V_per_m2": 0.25, "asymmetry": 0.0, "isotope": "139La", "quadrupole_coupling_size_MHz": 1.23, "highest_NQR_line_MHz": 0.264}, "Bi": {"Vzz_1e21_V_per_m2": 3.3, "asymmetry": 0.0, "Vzz_axis": "along c", "isotope": "209Bi", "quadrupole_coupling_size_MHz": 33.6, "highest_NQR_line_MHz": 5.6}, "Te": {"Vzz_1e21_V_per_m2": -2.2, "asymmetry": 0.0}}}, "structure": {"cell": {"a": 4.641, "c": 22.562}, "sites": [["La", "6c", 0, 0, 0.2506], ["Bi", "3a", 0, 0, 0], ["Te", "3b", 0, 0, 0.5]], "relaxed_in": "r²SCAN+rVV10", "starting_structure": "a calculated one from the Alexandria database"}, "ground_state": {"method": "r²SCAN+rVV10", "program": "dft", "energy_above_hull_meV_per_atom": 0, "magnetic_order": "none"}, "notes_on_the_results": {"notes": ["By Löwdin's projections, Bi's p orbital along the axis of Vzz holds 1.29 electrons, and the two across it 1.28 each on average. These counts move charge from anions to cations, so they compare only between sites with like neighbours, and to about 0.03 electron. In our tests an imbalance of under 0.2 electron followed the gradient poorly.", "At La and Te, a coarser mesh of k-points may change the gradient by up to a quarter, or by 0.04 × 10²¹ V/m² where it is small."]}, "run_times": {"this_property": ["r²SCAN+rVV10 single point with electric field gradients, 2 runs (4 atoms, 800 eV cutoff): 24 s (2,916 k-points) and 45 s (6,912 k-points) on 16 vCPUs (AMD EPYC).", "r²SCAN+rVV10 single point (4 atoms, 1,568 k-points): 29 s on 4 vCPUs (AMD EPYC).", "Together these used 20 vCPU-minutes."]}}